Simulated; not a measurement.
{"formula": "Bi2Ge2Te5", "space_group": "P-3m1", "property": "one free layer's structure and bands, and the energy to peel it off the crystal", "method": {"name": "r²SCAN+rVV10, with HSE06 for the gap that is marked so", "program": "dft", "known_error": "In our tests its exfoliation energies lay within the wide scatter of measurements for three crystals and 35% under the one measurement for a fourth, the gaps of 11 monolayers were on average a fifth narrower than tunnelling spectra give on a substrate (which itself narrows them), and the ionisation energies of three dichalcogenides were within 0.15 eV of the usual values on a substrate, so that with the narrow gaps their affinities came out 0.4 to 0.6 eV too large, while wide-gap BN's ionisation energy was 1.5 eV too small. Those tests were all without HSE06."}, "notes": ["Here k is in the reciprocal vectors of the layer's cell.", "The layer's other figures leave out spin–orbit coupling.", "The shortest contact between the crystal's layers is Te–Te.", "The layer was relaxed with about 14 Å of vacuum between its images, keeping its symmetry, and wasn't tested for distortions or unstable vibrations. Its cell is converged to about 0.3% by its stress, with any steps made between relaxations in fixed cells.", "The space group and the ground state are the bulk crystal's, as are the sizes of the errors in the later notes, though their warnings about the method hold for the layer too.", "The remaining notes are on the crystal's structure and ground state.", "Without spin–orbit coupling, the gap in r²SCAN+rVV10 of a compound of Pb, Bi or Po can be far wider than the real one, as it is in PbTe and Bi₂Te₃.", "With spin–orbit coupling a gap in r²SCAN+rVV10 is usually too narrow, so it needn't be nearer the real one than the gap without."], "caution": "Some of these results are doubtful; see the notes after them.", "structure": {"free_layer": {"layer_group_in_its_standard_setting": "p-3m1", "cell": {"a": 4.293, "b": 4.293, "gamma": 120.0}, "columns": ["element", "x", "y", "height_Å"], "atoms": [["Bi", 0.0, 0.0, -5.466], ["Bi", 0.0, 0.0, 5.466], ["Ge", 0.3333, 0.6667, -1.691], ["Ge", 0.6667, 0.3333, 1.691], ["Te", 0.3333, 0.6667, -7.218], ["Te", 0.6667, 0.3333, -3.345], ["Te", 0.0, 0.0, 0.0], ["Te", 0.3333, 0.6667, 3.345], ["Te", 0.6667, 0.3333, 7.218]], "relaxed_in": "r²SCAN+rVV10"}, "bulk_crystal": {"cell": {"a": 4.303, "c": 17.429}, "sites": [["Bi", "2c", 0, 0, 0.3124], ["Ge", "2d", "1/3", "2/3", 0.0966], ["Te", "1a", 0, 0, 0], ["Te", "2d", "1/3", "2/3", 0.4133], ["Te", "2d", "1/3", "2/3", 0.8087]], "relaxed_in": "r²SCAN+rVV10", "starting_structure": "a calculated one from the Materials Project"}}, "values": {"exfoliation_energy_meV_per_Å2": 19.2, "exfoliation_energy_meV_per_atom": 34, "layer_band_gap_eV": 1.01, "layer_gap_is_direct": null, "layer_least_direct_gap_eV": 1.04, "layer_least_direct_gap_at": "a point near k = (0.03, 0.01)", "layer_band_gap_hse06_eV": 1.25, "layer_band_gap_with_spin_orbit_eV": 0.34, "layer_ionisation_energy_eV": 5.18, "layer_electron_affinity_eV": 4.17, "layer_magnetic_order": "none", "layer_thickness_between_outermost_nuclei_Å": 14.44, "layer_strain_when_freed_percent": -0.2, "layer_spacing_in_the_crystal_Å": 17.43, "shortest_contact_between_layers_Å": 3.91}, "ground_state": {"method": "r²SCAN+rVV10", "program": "dft", "energy_above_hull_meV_per_atom": 35, "magnetic_order": "none"}, "notes_on_the_results": {"notes": ["The layer's gap comes out indirect, with its valence top at a point near k = (0.24, 0.05) and its conduction bottom at a point near k = (0.03, 0.01), but by under 0.1 eV, too little for the method to settle.", "In HSE06, by the DFT code, at the same positions and without spin–orbit coupling, the layer's gap is 1.25 eV, direct or nearly so. The crystal's gap in HSE06 is 0.98 eV.", "In the DFT code's r²SCAN+rVV10, the layer's gap is 0.34 eV with spin–orbit coupling and 1.00 eV without. The gaps alone don't show whether it has inverted the bands."]}, "run_times": {"this_property": ["r²SCAN+rVV10 single point, 7 runs (9 atoms): from 8 s (25 k-points, cell with vacuum) to 19 s (147 k-points) on 4 vCPUs (AMD EPYC), summing to 83 s.", "r²SCAN+rVV10 single point (9 atoms, 147 k-points): 11 s on 16 vCPUs (AMD EPYC).", "r²SCAN+rVV10 relaxation in a fixed cell, 3 runs (9 atoms, 49 k-points, cell with vacuum): from 7 s (4 steps) to 8 s (5 steps) on 16 vCPUs (AMD EPYC), summing to 23 s.", "r²SCAN+rVV10 single point with band energies, 5 runs (9 atoms, cell with vacuum): from 13 s (36 k-points, bands at 26 k-points) to 24 s (36 k-points, bands at 29 k-points) on 4 vCPUs (AMD EPYC), summing to 81 s.", "r²SCAN+rVV10 single point with band energies, 7 runs (9 atoms, cell with vacuum): from 10 s (36 k-points, bands at 53 k-points) to 15 s (36 k-points, bands at 75 k-points) on 16 vCPUs (AMD EPYC), summing to 83 s.", "HSE06 single point with band energies (9 atoms, 49 k-points, bands at 5 k-points, cell with vacuum): 49 s on 16 vCPUs (AMD EPYC).", "HSE06 single point with band energies (9 atoms, 98 k-points, bands at 7 k-points): 34 s on 16 vCPUs (AMD EPYC).", "r²SCAN+rVV10+SOC single point with band energies, 2 runs (9 atoms, 25 k-points, cell with vacuum): 9 s (with a search for the band edges over many further k-points) and 14 s (bands at 13 k-points) on 16 vCPUs (AMD EPYC).", "Together these used 70 vCPU-minutes."]}}